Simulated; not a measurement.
{"formula": "CaOsO3", "space_group": "Pnma", "property": "Mössbauer parameters", "of": {"nucleus": "189Os"}, "method": {"name": "r²SCAN", "program": "dft", "known_error": "These runs use the DFT code's usual PAW data, as the ground state did."}, "notes": ["The parameters are for atoms at rest. Velocities are for the γ ray of 36.2 keV. The coupling is eQVzz, for the ground level's tabulated quadrupole moment Q of +860 mb (Stone, IAEA, INDC(NDS)-0833, 2021).", "The hyperfine field rests on the calculated magnetic order, leaves out its orbital and dipolar parts, which can be as large, and isn't given as a value. It has hardly been tested at this nucleus, and may be several times off.", "The isomer shift is against a source of ¹⁸⁹Ir, from the density at the nucleus by a straight line that is fitted to the measured shifts of 5 sites. So few sites, none of them in an alloy, make the known error itself unsure, and three of them are complex ions, which we calculated in salts of our own choice. We haven't compared this nucleus's calculated couplings with measured ones.", "Spin–orbit coupling is left out, which can move the gradients at and beside Os. In our tests it moved some heavy elements' by next to nothing, and Bi's in Bi₂Se₃ by over half.", "The gradients are those of the magnetic state, whose order, uneven filling of the orbitals or slight distortion can give a site a gradient or an asymmetry that the structure's symmetry forbids.", "The gradient at Os depends on how its open d shell is filled, which spin–orbit coupling, left out here, can change. In our tests on four salts of Fe with nearly degenerate d orbitals, the splittings were mostly 1.6 to 3 times too large.", "The remaining notes are on the crystal's structure and ground state.", "Without a U, r²SCAN can turn an insulating oxide or halide with moments into a metal.", "The magnetic orders were compared without spin–orbit coupling, which is strong on Os, and can change which is lowest.", "r²SCAN can give a metal moments that are too large, or that the real one lacks, and can choose the wrong order."], "caution": "The crystal's structure or ground state is in some doubt; see the notes after the results.", "values": {"sites": {"Os": {"isomer_shift_mm_per_s": 1.15, "quadrupole_coupling_mm_per_s": -7.67, "Vzz_1e21_V_per_m2": -10.8, "asymmetry": 0.62, "Vzz_axis": "at 52° to its shortest bond (to O)", "contact_hyperfine_field_T": null}}}, "structure": {"cell": {"a": 5.614, "b": 7.669, "c": 5.335}, "sites": [["Ca", "4c", 0.0631, 0.25, 0.48], ["Os", "4a", 0, 0, 0], ["O", "4c", 0.4694, 0.25, 0.6032], ["O", "8d", 0.201, 0.5488, 0.6945]], "relaxed_in": "r²SCAN", "starting_structure": "a calculated one from the Open Quantum Materials Database"}, "ground_state": {"method": "r²SCAN", "program": "dft", "energy_above_hull_meV_per_atom": 86, "magnetic_order": "antiferromagnetic", "kind_of_order_is_decided_in_this_method": false}, "notes_on_the_results": {"notes": ["At Os the calculation gives a contact hyperfine field of size 54.7 T.", "By Löwdin's projections in the DFT code, Os's d orbitals hold 6.06 electrons, and dxy + dx²−y² − (dxz + dyz)/2 − dz² is −0.19, with z along the axis of Vzz. These counts move charge from anions to cations, so they compare only between sites with like neighbours, and to about 0.03 electron. A positive imbalance makes Vzz more positive, but uneven p orbitals, which aren't counted, often outweigh it.", "The remaining notes are on the crystal's structure and ground state.", "Another structure of this formula, one from OQMD in space group C2/m, lies 19 meV per atom below the crystal.", "The magnetic order is undecided, since the lowest states are too close to rank with confidence.", "By the formula's charges, its Os has four 5d electrons, and in an octahedron spin–orbit coupling usually leaves such an ion with no moment (J = 0). So the real crystal may well have no moments on Os, and no order of them. In our tests K₂OsBr₆ and Ba₂YIrO₆ kept their moments even with the coupling, though both are really non-magnetic (Warzanowski et al., doi:10.1103/PhysRevB.108.125120, 2023; and Hammerath et al., arXiv:1707.06027, 2017)."]}, "run_times": {"this_property": ["r²SCAN single point with electric field gradients (40 atoms, 240 k-points, spin-polarised): 84 s on 16 vCPUs (Intel Xeon).", "r²SCAN single point with electric field gradients on a coarser k-mesh as a check (40 atoms, 120 k-points, spin-polarised): 1.9 min on 16 vCPUs (Intel Xeon).", "r²SCAN single point (40 atoms, 196 k-points, spin-polarised): 2.9 min on 16 vCPUs (AMD EPYC).", "Together these used 99 vCPU-minutes."]}}